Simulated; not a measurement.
{"material": "A free film of antipolar orthorhombic (Pbca) Hf0.5Zr0.5O2 with (001) faces, 6 layers of cations thick, at its crystal's own lattice, bare, doped with 1 × (2 Gd for Hf and 1 O vacancy) in the cell", "series": ["A free film of Hf0.5Zr0.5O2, 6 layers of cations thick, with 4 in each, at its crystal's own lattice, doped with 1 × (2 Gd for Hf and 1 O vacancy) in the cell. What changes is the phase and its face.", "A free film of a compound in the phase antipolar orthorhombic (Pbca) with (001) faces, 6 layers of cations thick, at its crystal's own lattice, bare, doped with 1 × (2 Gd for the host's cation and 1 O vacancy) in the cell. What changes is the compound.", "A free film of antipolar orthorhombic (Pbca) Hf0.5Zr0.5O2 with (001) faces, 6 layers of cations thick, at its crystal's own lattice, bare, doped with 1 × (a dopant's neutral group) in the cell. What changes is the dopant."], "method": "Plane-wave PAW DFT in VASP 6.6.1, with static nuclei and a 600 eV cutoff, on a neutral periodic film of Zr12Hf10Gd2O47 with 14 Å of vacuum and a dipole correction. It was cut from the crystal's r²SCAN+rVV10 structure (indexed on a cell of 10.024, 5.238 and 5.063 Å at 90.0°, 90.0° and 90.0°), with a face of 5.238 × 10.024 Å at 90.0°. Hf and Zr fill alternate planes, which cross the film. The 4f shell of Gd is held in the core. Energies are on a 2×1 k-mesh that is shifted off Γ. Levels are on a 2×2 one with Γ, which can miss a band's edge, and so are HSE06's energies, as differences from r²SCAN+rVV10's. One-shot HSE06 is HSE06's energy and levels on r²SCAN+rVV10's orbitals, without self-consistency. There is no vibrational energy, substrate or electrode. The cell has 24 cation sites, 4 in each layer, so the dopants aren't dilute. At each depth the learned potential PET-MAD, with an electrostatic term of ours, searched their sites and surroundings, from the undoped film's r²SCAN+rVV10 structure. Both faces are grooved, as each outer plane has only half of its cations, in ridges. The layers here are equal groups of cations in order of height, so the top one is the ridge and half of the plane under it, and the second has the rest of that plane and half of the next. The middle has that one's other half, so a dopant there can lie as near a face as one in the second layer. Depths count from halfway up the ridge. The dopants stay in the named layers of cations, or for an anion beside them, and anything that only balances their charge may lie about a layer further. The middle is only 2 layers under a face's, so it isn't the bulk. It is both central layers, which dopants may share, so the sign of the vacuum's step there can depend on which the search took. A dopant may also take a Zr's place, and that Zr then takes a nearby Hf's in its layer. r²SCAN+rVV10 relaxed the lowest few, with every atom free and steps from PET-MAD, and the other functionals' values are single points on the lowest that keeps the phase, or failing that the lowest. For the solution energy the undoped film takes up 2 cations of bixbyite Gd2O3 and gives off 2 cations of monoclinic HfO2. By our own mark, a doped film keeps its phase if the bonds of the half of its cations that lie furthest from the dopants are, as vectors, within 0.16 Å of the undoped film's on average.", "known_errors": ["r²SCAN+rVV10's segregation energies, against 4 estimated from annealed surfaces (Y in ZrO2 and Al2O3, Ca in MgO and Mg in Al2O3): 143% off on average (our mark is 50%), and 3 are too large in size; 4 of 4 have the right sign. This missed our marks. Their trends across dopants, and the solution energies, are unchecked.", "The crystals' ionisation energies in HSE06, one-shot or self-consistent, against 9 from photoemission on oxides and GaN: 7% off on average (our mark is 10%), and 3 are too large in size; the changes between them are 71% off (mark 50%), and 24 of 27 go the right way. This missed our marks.", "A search with twice the effort, from another seed, found a lower form, by over 0.05 eV a cell, in 3 of 35 of the dopants' depths that keep their phase. The largest gain was 1.05 eV a cell, or 70% of their mean solution energy.", "In PBEsol, Quantum ESPRESSO's energies for each area differ from VASP's by 1.1% on average, in 82 of our bare films.", "On average over the 306 of our bare Hf0.5Zr0.5O2 films that had both, one-shot HSE06 differs from self-consistent HSE06 by 0.2% in the energy for each area, +0.05 eV (+0.6%) in the ionisation energy and +0.13 eV (+2.4%) in the gap.", "A dopant's own empty level may be further off. One-shot gaps are wider than self-consistent ones by 10% in TiO2, 32% in CeO2, and within 5% of them in our other compounds that had both.", "A doped film often has several nearly tied forms, and which is lowest can change the vacuum's step by 1 eV, or as much as its whole size."], "doubts": ["Some of these results are doubtful; see the notes after them."], "thickness_at_the_crystal's_density_nm": 1.52, "segregation_energy_eV_per_Gd": {"about": "The film's energy with the dopants there, over that with them in its middle.", "in the top layer": {"r²SCAN+rVV10": -0.76, "r²SCAN": -0.687, "PBEsol": -0.615, "LDA": -0.666, "one-shot HSE06": -0.65, "methods_agree_on_the_sign": "yes"}, "in the second layer": {"r²SCAN+rVV10": -0.449, "r²SCAN": -0.442, "PBEsol": -0.386, "LDA": -0.375, "one-shot HSE06": -0.48, "methods_agree_on_the_sign": "yes"}}, "about_the_edges": "Against the vacuum beside each face. The film's own edges are its last filled and first empty levels, wherever in the film they lie.", "the_undoped_film's_own_edges_eV": {"r²SCAN+rVV10": {"top": {"ionisation_energy": 7.1, "electron_affinity": 3.23}, "bottom": {"ionisation_energy": 7.1, "electron_affinity": 3.23}, "gap": 3.87}, "one-shot HSE06": {"top": {"ionisation_energy": 7.85, "electron_affinity": 2.8}, "bottom": {"ionisation_energy": 7.85, "electron_affinity": 2.8}, "gap": 5.05}}, "about_the_sites": "Coordinations are Hoppe's effective ones, with their weighted bond lengths, and charges are Bader's. A vacancy's place is the undoped film's O site that is left over when the others are paired with the doped film's anions. Those often move so that two or more sites share the vacancy, and another of them, a few Å away, could then as well have been given.", "with_the_dopants": {"in the top layer": {"search": "PET-MAD relaxed 798 starts, of which 0 left the phase, and r²SCAN+rVV10 relaxed 3. Of PET-MAD's starts, 2 came from the forms that like dopants or hosts take. The others ended +0.06 and +0.07 eV from this one.", "r²SCAN+rVV10_change_in_the_bonds_far_from_them_A": 0.01, "that_change_in_each_layer_from_the_top_A": [0.49, 0.14, 0.05, 0.02, 0.01, 0.01], "solution_energy_eV_per_Gd": {"r²SCAN+rVV10": -0.309, "r²SCAN": -0.252, "PBEsol": -0.289, "LDA": -0.411, "one-shot HSE06": -0.282, "methods_agree_on_the_sign": "yes"}, "change_from_the_undoped_film_in_the_top's_vacuum_over_the_bottom's_eV": {"r²SCAN+rVV10": -1.74, "r²SCAN": -1.74, "PBEsol": -1.62, "LDA": -1.63}, "the_film's_own_edges_eV": {"r²SCAN+rVV10": {"top": {"ionisation_energy": 5.35, "electron_affinity": 1.74}, "bottom": {"ionisation_energy": 7.1, "electron_affinity": 3.48}, "gap": 3.62}, "one-shot HSE06": {"top": {"ionisation_energy": 6.1, "electron_affinity": 1.56}, "bottom": {"ionisation_energy": 7.85, "electron_affinity": 3.3}, "gap": 4.55}}, "r²SCAN+rVV10_sites": [{"what": "Gd", "depth_under_the_top_layer_A": 0.96, "coordination": 5.9, "bond_A": 2.257, "bader_charge_e": 2.1}, {"what": "Gd", "depth_under_the_top_layer_A": -1.23, "distances_to_those_before_A": [5.96], "coordination": 4.8, "bond_A": 2.234, "bader_charge_e": 2.06}, {"what": "O vacancy", "depth_under_the_top_layer_A": -2.03, "distances_to_those_before_A": [5.22, 2.17]}]}, "in the second layer": {"search": "PET-MAD relaxed 854 starts, of which 3 left the phase, and r²SCAN+rVV10 relaxed 5. Of PET-MAD's starts, 4 came from the forms that like dopants or hosts take. The others ended +0.02, +0.05, +0.08 and +0.10 eV from this one.", "r²SCAN+rVV10_change_in_the_bonds_far_from_them_A": 0.04, "that_change_in_each_layer_from_the_top_A": [0.64, 0.56, 0.22, 0.04, 0.03, 0.02], "solution_energy_eV_per_Gd": {"r²SCAN+rVV10": 0.003, "r²SCAN": -0.007, "PBEsol": -0.061, "LDA": -0.121, "one-shot HSE06": -0.113, "methods_agree_on_the_sign": "too close to tell"}, "change_from_the_undoped_film_in_the_top's_vacuum_over_the_bottom's_eV": {"r²SCAN+rVV10": -0.01, "r²SCAN": -0.01, "PBEsol": 0.0, "LDA": -0.01}, "the_film's_own_edges_eV": {"r²SCAN+rVV10": {"top": {"ionisation_energy": 7.03, "electron_affinity": 3.6}, "bottom": {"ionisation_energy": 7.04, "electron_affinity": 3.62}, "gap": 3.42}, "one-shot HSE06": {"top": {"ionisation_energy": 7.8, "electron_affinity": 3.17}, "bottom": {"ionisation_energy": 7.81, "electron_affinity": 3.18}, "gap": 4.63}}, "r²SCAN+rVV10_sites": [{"what": "Gd", "depth_under_the_top_layer_A": 3.54, "coordination": 7.1, "bond_A": 2.335, "bader_charge_e": 2.12}, {"what": "Gd", "depth_under_the_top_layer_A": 1.2, "distances_to_those_before_A": [5.84], "coordination": 6.7, "bond_A": 2.28, "bader_charge_e": 2.07}, {"what": "O vacancy", "depth_under_the_top_layer_A": -0.04, "distances_to_those_before_A": [3.99, 4.38]}]}, "in the middle": {"search": "PET-MAD relaxed 1006 starts, of which 30 left the phase, and r²SCAN+rVV10 relaxed 4. Of PET-MAD's starts, 5 came from the forms that like dopants or hosts take. The others ended -0.29 (out of the phase), -0.29 (out of the phase) and -0.13 (out of the phase) eV from this one.", "r²SCAN+rVV10_change_in_the_bonds_far_from_them_A": 0.08, "that_change_in_each_layer_from_the_top_A": [0.03, 0.1, 0.25, 0.38, 0.24, 0.11], "solution_energy_eV_per_Gd": {"r²SCAN+rVV10": 0.452, "r²SCAN": 0.435, "PBEsol": 0.325, "LDA": 0.255, "one-shot HSE06": 0.368, "methods_agree_on_the_sign": "yes"}, "change_from_the_undoped_film_in_the_top's_vacuum_over_the_bottom's_eV": {"r²SCAN+rVV10": 0.17, "r²SCAN": 0.17, "PBEsol": 0.14, "LDA": 0.15}, "the_film's_own_edges_eV": {"r²SCAN+rVV10": {"top": {"ionisation_energy": 7.08, "electron_affinity": 3.37}, "bottom": {"ionisation_energy": 6.9, "electron_affinity": 3.19}, "gap": 3.71}, "one-shot HSE06": {"top": {"ionisation_energy": 7.83, "electron_affinity": 2.94}, "bottom": {"ionisation_energy": 7.65, "electron_affinity": 2.77}, "gap": 4.89}}, "r²SCAN+rVV10_sites": [{"what": "Gd", "depth_under_the_top_layer_A": 8.62, "coordination": 6.9, "bond_A": 2.31, "bader_charge_e": 2.1}, {"what": "Gd", "depth_under_the_top_layer_A": 6.04, "distances_to_those_before_A": [3.57], "coordination": 7.3, "bond_A": 2.32, "bader_charge_e": 2.12}, {"what": "O vacancy", "depth_under_the_top_layer_A": 9.34, "distances_to_those_before_A": [2.05, 4.19]}]}}, "r²SCAN+rVV10_structure_with_the_dopants_in_the_top_layer": {"cell_A": [[5.238, 0.0, 0.0], [0.0, 10.024, 0.0], [0.0, 0.0, 30.7]], "fractional_positions": {"O": "0.6588 0.7374 0.7717; 0.2389 0.9852 0.7084; 0.7501 0.9904 0.7051; 0.7202 0.4806 0.7024; 0.2186 0.4722 0.6998; 0.2415 0.7318 0.6927; 0.7374 0.7401 0.6832; 0.1016 0.2070 0.6419; 0.6164 0.3098 0.6379; 0.2788 0.9761 0.6201; 0.7657 0.0174 0.6198; 0.7779 0.5336 0.6177; 0.2482 0.4788 0.6158; 0.3856 0.7114 0.6026; 0.8964 0.7914 0.5973; 0.8979 0.2910 0.5582; 0.3881 0.2085 0.5577; 0.2558 0.9782 0.5372; 0.7773 0.0257 0.5366; 0.7610 0.5259 0.5357; 0.2816 0.4814 0.5347; 0.6440 0.7898 0.5150; 0.1501 0.7129 0.5150; 0.6394 0.2910 0.4769; 0.1455 0.2097 0.4747; 0.2805 0.9780 0.4544; 0.7810 0.5248 0.4539; 0.7572 0.0252 0.4536; 0.2575 0.4797 0.4530; 0.3916 0.7099 0.4319; 0.8929 0.7909 0.4317; 0.8971 0.2937 0.3941; 0.3960 0.2051 0.3920; 0.7527 0.5267 0.3724; 0.2527 0.9759 0.3722; 0.2792 0.4786 0.3711; 0.7795 0.0243 0.3709; 0.1288 0.7083 0.3479; 0.6269 0.7918 0.3469; 0.2096 0.2460 0.3090; 0.7095 0.2552 0.3089; 0.7238 0.5163 0.2895; 0.2226 0.9904 0.2895; 0.2454 0.5007 0.2864; 0.7416 0.0042 0.2864; 0.8052 0.2934 0.2288; 0.3003 0.2068 0.2283", "Gd": "0.9537 0.6176 0.7354; 0.4837 0.1215 0.6641", "Zr": "0.5139 0.8503 0.7261; 0.9992 0.8971 0.6621; 0.9713 0.3892 0.6556; 0.5532 0.8797 0.5784; 0.5536 0.3834 0.5757; 0.9869 0.3859 0.4952; 0.9833 0.8873 0.4949; 0.5528 0.3765 0.4135; 0.5516 0.8842 0.4121; 0.9775 0.8903 0.3300; 0.9800 0.4135 0.3269; 0.4886 0.3471 0.2587", "Hf": "0.4728 0.5821 0.6614; 0.0489 0.1135 0.5794; 0.0537 0.6218 0.5755; 0.4823 0.1131 0.4966; 0.4869 0.6149 0.4932; 0.0543 0.1203 0.4136; 0.0515 0.6163 0.4117; 0.4781 0.6098 0.3307; 0.4797 0.0919 0.3279; 0.9893 0.1535 0.2616"}}, "notes_on_the_results": {"doubts": ["The film with the dopants in the middle is only metastable. Another, in which the bonds far from them change by 0.16 Å, lies 0.29 eV a cell lower in r²SCAN+rVV10. No barrier towards the lower film was calculated, so this one may only rest on a shoulder on the way there.", "With the dopants in the middle, a lower form only narrowly fails our mark for keeping the phase, so the values that count from there shouldn't be compared with like films'.", "With the dopants in the second layer, a film of the same atoms with flat faces lies 0.32 eV a cell lower in r²SCAN+rVV10, so the values there hold only while the faces stay grooved.", "With the dopants in the second layer, the O vacancy has ended at or partly at the top face, so the values there include its own segregation.", "The undoped film may have such a lower form too, whether or not its own record has found one, so this doesn't show that the dopants cause it."]}, "run_times": ["a crystal's r²SCAN+rVV10 relaxation in VASP, with steps from PET-MAD, 2 runs (12 to 24 atoms): 473 to 538 s each on 16 vCPUs (AMD EPYC).", "a search of the faces with the learned potential PET-MAD, 6 runs (72 atoms): 213 to 472 s each on 16 vCPUs (AMD EPYC, Intel Xeon).", "a film's r²SCAN+rVV10 relaxation in VASP, with steps from PET-MAD, 18 runs (71 to 72 atoms): 515 to 3,675 s each on 16 vCPUs (AMD EPYC, Intel Xeon).", "relaxations with the learned potential PET-MAD, 4 runs (72 atoms): 51 to 101 s each on 8 vCPUs (AMD EPYC, Intel Xeon).", "a search of the dopants' sites with the learned potential PET-MAD, 12 runs (71 atoms): 199 to 1,860 s each on 32 vCPUs (AMD EPYC, Intel Xeon).", "a search of the dopants' sites with the learned potential PET-MAD, 3 runs (71 atoms): 42 to 70 s each on 8 vCPUs (Intel Xeon).", "a film's single points in VASP, in r²SCAN+rVV10, r²SCAN, PBEsol and the LDA, with Bader's charges by critic2, 4 runs (71 to 72 atoms): 1,572 to 2,998 s each on 16 vCPUs (AMD EPYC, Intel Xeon).", "a film's one-shot HSE06 single point in VASP, after one in r²SCAN+rVV10, 4 runs (71 to 72 atoms): 996 to 1,705 s each on 32 vCPUs (AMD EPYC, Intel Xeon).", "a crystal's single points in VASP, in r²SCAN+rVV10, r²SCAN, PBEsol and the LDA, with Bader's charges by critic2 (24 atoms): 455 s on 8 vCPUs (AMD EPYC).", "a crystal's one-shot HSE06 single point in VASP, after one in r²SCAN+rVV10, 2 runs (24 to 40 atoms): 337 to 790 s each on 16 vCPUs (AMD EPYC).", "a crystal's r²SCAN+rVV10 relaxation in VASP, with steps from PET-MAD (40 atoms): 1,020 s on 32 vCPUs (Intel Xeon).", "a crystal's single points in VASP, in r²SCAN+rVV10, r²SCAN, PBEsol and the LDA, with Bader's charges by critic2 (40 atoms): 700 s on 32 vCPUs (AMD EPYC).", "a crystal's single points in VASP, in r²SCAN+rVV10, r²SCAN, PBEsol and the LDA, with Bader's charges by critic2 (12 atoms): 176 s on 16 vCPUs (AMD EPYC).", "a crystal's one-shot HSE06 single point in VASP, after one in r²SCAN+rVV10 (12 atoms): 135 s on 8 vCPUs (AMD EPYC)."]}